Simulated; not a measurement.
{"formula": "Sc3CuN", "space_group": "Cmcm", "property": "plasma frequency and Fermi velocity", "method": {"name": "r²SCAN", "program": "The DFT code and BoltzTraP2 26.3.1", "known_error": "In our tests on 28 metals, its plasma frequencies missed the measured ones by 13% in the median and were mostly too high, most of all in the magnets Fe and FeSn, at 1.7 and 2.6 times the measured."}, "notes": ["BoltzTraP2 interpolated the bands from 551 irreducible k-points. The sums over the Fermi surface are at 300 K, without spin–orbit coupling. The plasma frequency is Drude's, unscreened. All electrons are taken to have one mean free path λ, which isn't calculated. Correlations that make electrons heavier are left out.", "These are the figures of the magnetic order that is given, and can change much with that order."], "caution": "The crystal's structure or ground state is in some doubt; see the notes after the results.", "values": {"plasma_frequency_eV": 2.25, "rms_fermi_velocity_1e5_m_per_s": 2.6, "resistivity_times_mean_free_path_1e-16_ohm_m2": 28.9, "lowest_plasma_frequency_eV": 1.03, "highest_plasma_frequency_eV": 2.74, "resistivity_times_mean_free_path_along_best_axis_1e-16_ohm_m2": 20.0, "resistivity_times_mean_free_path_along_worst_axis_1e-16_ohm_m2": 96.1, "spin_polarisation_of_current_percent": 2}, "structure": {"cell": {"a": 3.245, "b": 11.557, "c": 8.709}, "sites": [["Sc", "4c", 0, 0.0569, 0.25], ["Sc", "8f", 0, 0.3748, 0.0574], ["Cu", "4c", 0, 0.7473, 0.25], ["N", "4a", 0, 0, 0]], "relaxed_in": "r²SCAN", "starting_structure": "a calculated one from the Open Quantum Materials Database"}, "ground_state": {"method": "r²SCAN", "program": "dft", "energy_above_hull_meV_per_atom": 67, "magnetic_order": "ferromagnetic", "kind_of_order_is_decided_in_this_method": false}, "notes_on_the_results": {"notes": ["The plasma frequency is 2.74 eV along c, 2.56 along a and 1.03 along b, with a root mean square of 2.25.", "The resistivity times λ is 20.0 × 10⁻¹⁶ Ω m² along c, 23.1 along a and 96.1 along b, with a harmonic mean of 28.9.", "The mean plasma frequency is 1.60 eV for the majority spin and 1.57 eV for the minority spin, which add in squares. In these sums the two spins have 0.31 and 0.15 states per eV and atom, with root-mean-square velocities of 2.26 and 3.19 × 10⁵ m/s. With one relaxation time, the current's spin polarisation is 2%, in favour of the majority spin.", "The remaining notes are on the crystal's structure and ground state.", "Another structure of this formula, one from OQMD in space group Imma, lies 66 meV per atom below the crystal.", "The magnetic order is undecided, since the lowest states are too close to rank with confidence. DFT often gives a metal weak moments that the real one lacks, so this one's may not be real."]}, "run_times": {"this_property": ["r²SCAN single point with band energies, 5 runs (10 atoms, 600 k-points, spin-polarised): from 29 s (bands at 88 k-points) to 70 s (bands at 551 k-points) on 16 vCPUs, summing to 4.1 min.", "BoltzTraP2, band interpolation and Boltzmann transport, 3 runs (10 atoms, 15 bands): from 4 s (88 irreducible k-points) to 6 s (551 irreducible k-points) on 4 vCPUs (AMD EPYC), summing to 14 s.", "Together these used 66 vCPU-minutes."]}}